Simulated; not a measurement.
{"formula": "MgAg2Au", "space_group": "I-4m2", "property": "Mössbauer parameters", "of": {"nucleus": "197Au"}, "method": {"name": "r²SCAN", "program": "dft", "known_error": "Those of linear gold(I) were 11 to 38% too small, and those of square-planar gold(III) up to 1.9 mm/s off, most of all where the measured one is near zero."}, "notes": ["Spin–orbit coupling is left out, which can move the gradients at and beside Au. In our tests it moved some heavy elements' by next to nothing, and Bi's in Bi₂Se₃ by over half.", "The line was fitted to shifts from −1.47 to +2.45 mm/s, so one outside that range may be further off."], "structure": {"cell": {"a": 4.165, "c": 8.007}, "sites": [["Mg", "2a", 0, 0, 0], ["Ag", "2b", 0, 0, 0.5], ["Ag", "2c", 0, 0.5, 0.25], ["Au", "2d", 0, 0.5, 0.75]], "relaxed_in": "r²SCAN", "starting_structure": "a calculated one from the Alexandria database"}, "values": {"sites": {"Au": {"isomer_shift_mm_per_s": null, "quadrupole_splitting_mm_per_s": 0.17, "Vzz_1e21_V_per_m2": 1.63, "asymmetry": 0, "Vzz_axis": "along c"}}}, "ground_state": {"method": "r²SCAN", "program": "dft", "energy_above_hull_meV_per_atom": 41, "magnetic_order": "none"}, "notes_on_the_results": {"notes": ["The parameters are for atoms at rest. Velocities are for the γ ray of 77.3 keV. The splitting has the sign of eQVzz, for the ground level's tabulated quadrupole moment Q of +547 mb (Stone, IAEA, INDC(NDS)-0833, 2021).", "At Au the isomer shift comes out as +2.76 mm/s.", "At Au, a coarser mesh of k-points changes the quadrupole splitting by 0.04 mm/s.", "By Löwdin's projections in the DFT code, Au's d orbitals hold 9.81 electrons, and dxy + dx²−y² − (dxz + dyz)/2 − dz² is 0.00, with z along the axis of Vzz. These counts move charge from anions to cations, so they compare only between sites with like neighbours, and to about 0.03 electron. A positive imbalance makes Vzz more positive, but uneven p orbitals, which aren't counted, often outweigh it.", "The isomer shift is against a source in Pt, from the density at the nucleus by a straight line that is fitted to the measured shifts of 12 sites. It misses those by nearly a fifth of their range, so the shift isn't given as a value."]}, "run_times": {"this_property": ["r²SCAN single point with electric field gradients (4 atoms, 16,000 k-points): 2.2 min on 4 vCPUs (Intel Xeon).", "r²SCAN single point with electric field gradients on a coarser k-mesh as a check (4 atoms, 5,488 k-points): 26 s on 4 vCPUs (Intel Xeon).", "r²SCAN single point (4 atoms, 3,456 k-points): 40 s on 4 vCPUs (Intel Xeon).", "Together these used 13 vCPU-minutes."]}}